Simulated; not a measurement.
{"series": "Capture at the levels of v_O–v_O in Hf₀.₅Zr₀.₅O₂ in hafnia's polar orthorhombic form, with Hf and Zr in alternate (001) planes", "what_changes": "the charge", "about": "These values are gathered from the members' own records, and the series may have further members that aren't given here. A pair of members is compared in the methods that have both. The methods disagree on it if two put it in opposite orders, each by more than any stated margin, and it's otherwise too close to tell if one is within that margin. Signs are counted likewise. A percentage is null where the mean size is within the margin. Agreement between methods doesn't show that they're right.", "quantities": [{"quantity": "the level above the valence band, in eV", "methods_and_checks": ["DFT, in supercells of 120 to 224 sites, with the screened hybrid HSE06, r²SCAN with 1/ε∞ of exact exchange (DD-r²SCAN), the middle-range hybrid HISS and plain r²SCAN. Each has its own band edges and its own curves, along the line between the two charges' minima. A small v is a vacancy. HSE06's levels passed their lab check, missing 55 measured ones, mostly in Si, Ge and GaN, by 0.13 eV on average (10% of the gap), while HISS's and r²SCAN's failed it. HSE06's differences within a host missed by 0.14 eV, nearly their own mean size, its only three in oxides were about 0.4 eV too shallow, and no gate oxide or silicon nitride was checked."], "members": [{"member": "(+3/+2)", "note": "It lies on site 2 of O's 4 kinds (2 Hf and 1 Zr at a mean 2.11 Å in the crystal) and site 4 of O's 4 kinds (2 Hf and 2 Zr at a mean 2.19 Å in the crystal). +3 is never the stable charge. Its own record has further notes.", "HSE06": 3.55, "DD-r²SCAN": 3.98, "HISS": 4.19, "r²SCAN": 2.8}, {"member": "(+2/+1)", "note": "It lies on site 2 of O's 4 kinds (2 Hf and 1 Zr at a mean 2.11 Å in the crystal) and site 4 of O's 4 kinds (2 Hf and 2 Zr at a mean 2.19 Å in the crystal). Its own record has further notes.", "HSE06": 3.85, "DD-r²SCAN": 4.18, "HISS": 4.47, "r²SCAN": 3.04}, {"member": "(+1/0)", "note": "It lies on site 4 of O's 4 kinds (2 Hf and 2 Zr at a mean 2.19 Å in the crystal) and site 4 of O's 4 kinds (2 Hf and 2 Zr at a mean 2.19 Å in the crystal). Its own record has further notes.", "HSE06": 3.88, "DD-r²SCAN": 4.31, "HISS": 4.55, "r²SCAN": 3.11}, {"member": "(0/-1)", "note": "It lies on site 3 of O's 4 kinds (2 Hf and 2 Zr at a mean 2.19 Å in the crystal) and site 3 of O's 4 kinds (2 Hf and 2 Zr at a mean 2.19 Å in the crystal). -1 is never the stable charge. Its own record has further notes.", "HSE06": 4.96, "DD-r²SCAN": 5.33, "HISS": 5.66, "r²SCAN": 4.1}, {"member": "(-2/-3)", "note": "It lies on site 2 of O's 4 kinds (2 Hf and 1 Zr at a mean 2.11 Å in the crystal) and site 3 of O's 4 kinds (2 Hf and 2 Zr at a mean 2.19 Å in the crystal). -3 is never the stable charge. Its own record has further notes. It's outside the gap in r²SCAN.", "HSE06": 5.36, "DD-r²SCAN": 5.73, "HISS": 6.08, "r²SCAN": 4.52}], "agreement": {"margin": 0.03, "all methods": {"on_each_member's_sign": {"agree": 5, "disagree": 0}, "on_each_pair's_order": {"agree": 9, "disagree": 0}}, "DD-r²SCAN against HSE06": {"on_each_member's_sign": {"agree": 5, "disagree": 0}, "on_each_pair's_order": {"agree": 9, "disagree": 0}, "mean_difference": 0.386, "mean_absolute_difference_as_percent_of_the_mean_size": 8.9, "mean_absolute_difference_in_changes_between_members_as_percent_of_their_mean_size": 5.5}, "HISS against HSE06": {"on_each_member's_sign": {"agree": 5, "disagree": 0}, "on_each_pair's_order": {"agree": 9, "disagree": 0}, "mean_difference": 0.67, "mean_absolute_difference_as_percent_of_the_mean_size": 15.5, "mean_absolute_difference_in_changes_between_members_as_percent_of_their_mean_size": 5.5}, "r²SCAN against HSE06": {"on_each_member's_sign": {"agree": 5, "disagree": 0}, "on_each_pair's_order": {"agree": 9, "disagree": 0}, "mean_difference": -0.806, "mean_absolute_difference_as_percent_of_the_mean_size": 18.7, "mean_absolute_difference_in_changes_between_members_as_percent_of_their_mean_size": 6.1}}}, {"quantity": "the mean of the two charges' relaxation energies, in eV", "methods_and_checks": ["DFT, in supercells of 120 to 224 sites, with the screened hybrid HSE06, r²SCAN with 1/ε∞ of exact exchange (DD-r²SCAN), the middle-range hybrid HISS and plain r²SCAN. Each has its own band edges and its own curves, along the line between the two charges' minima. A small v is a vacancy. These missed their lab check: 20 in HSE06, mostly in GaN, were too large by 0.17 eV on average (53% of their mean), as an offset and not a factor, though changes within a host were good to 28%."], "members": [{"member": "(+3/+2)", "note": "It lies on site 2 of O's 4 kinds (2 Hf and 1 Zr at a mean 2.11 Å in the crystal) and site 4 of O's 4 kinds (2 Hf and 2 Zr at a mean 2.19 Å in the crystal). +3 is never the stable charge. Its own record has further notes.", "HSE06": 0.99, "HISS": 1.06, "r²SCAN": 0.91}, {"member": "(+2/+1)", "note": "It lies on site 2 of O's 4 kinds (2 Hf and 1 Zr at a mean 2.11 Å in the crystal) and site 4 of O's 4 kinds (2 Hf and 2 Zr at a mean 2.19 Å in the crystal). Its own record has further notes.", "HSE06": 1.19, "DD-r²SCAN": 1.23, "HISS": 1.29, "r²SCAN": 1.12}, {"member": "(+1/0)", "note": "It lies on site 4 of O's 4 kinds (2 Hf and 2 Zr at a mean 2.19 Å in the crystal) and site 4 of O's 4 kinds (2 Hf and 2 Zr at a mean 2.19 Å in the crystal). Its own record has further notes.", "HSE06": 0.78, "DD-r²SCAN": 0.79, "HISS": 0.83, "r²SCAN": 0.73}, {"member": "(0/-1)", "note": "It lies on site 3 of O's 4 kinds (2 Hf and 2 Zr at a mean 2.19 Å in the crystal) and site 3 of O's 4 kinds (2 Hf and 2 Zr at a mean 2.19 Å in the crystal). -1 is never the stable charge. Its own record has further notes. r²SCAN's rests on an extended curve.", "HSE06": 0.69, "DD-r²SCAN": 0.72, "HISS": 0.75, "r²SCAN": 0.63}, {"member": "(-2/-3)", "note": "It lies on site 2 of O's 4 kinds (2 Hf and 1 Zr at a mean 2.11 Å in the crystal) and site 3 of O's 4 kinds (2 Hf and 2 Zr at a mean 2.19 Å in the crystal). -3 is never the stable charge. Its own record has further notes. r²SCAN's rests on an extended curve.", "HSE06": 0.73, "DD-r²SCAN": 0.79, "HISS": 0.81, "r²SCAN": 0.75}]}, {"quantity": "the classical barrier to capturing an electron, in eV, where the level is in the gap and the curves give one under 2.5", "methods_and_checks": ["DFT, in supercells of 120 to 224 sites, with the screened hybrid HSE06, r²SCAN with 1/ε∞ of exact exchange (DD-r²SCAN), the middle-range hybrid HISS and plain r²SCAN. Each has its own band edges and its own curves, along the line between the two charges' minima. A small v is a vacancy. These missed their lab check: half of 16 in HSE06 were 0.12 to 2.3 eV where the measured activation energy is under 0.09, so a high one doesn't show that the real capture is slow."], "members": [{"member": "(+3/+2)", "note": "It lies on site 2 of O's 4 kinds (2 Hf and 1 Zr at a mean 2.11 Å in the crystal) and site 4 of O's 4 kinds (2 Hf and 2 Zr at a mean 2.19 Å in the crystal). +3 is never the stable charge. Its own record has further notes. HSE06's, DD-r²SCAN's and HISS's rest on an extended curve."}, {"member": "(+2/+1)", "note": "It lies on site 2 of O's 4 kinds (2 Hf and 1 Zr at a mean 2.11 Å in the crystal) and site 4 of O's 4 kinds (2 Hf and 2 Zr at a mean 2.19 Å in the crystal). Its own record has further notes. HSE06's, DD-r²SCAN's, HISS's and r²SCAN's rest on an extended curve.", "HSE06": 0.09, "r²SCAN": 0.03}, {"member": "(+1/0)", "note": "It lies on site 4 of O's 4 kinds (2 Hf and 2 Zr at a mean 2.19 Å in the crystal) and site 4 of O's 4 kinds (2 Hf and 2 Zr at a mean 2.19 Å in the crystal). Its own record has further notes."}, {"member": "(0/-1)", "note": "It lies on site 3 of O's 4 kinds (2 Hf and 2 Zr at a mean 2.19 Å in the crystal) and site 3 of O's 4 kinds (2 Hf and 2 Zr at a mean 2.19 Å in the crystal). -1 is never the stable charge. Its own record has further notes. DD-r²SCAN's, HISS's and r²SCAN's rest on an extended curve.", "HSE06": 0.0, "DD-r²SCAN": 0.04, "HISS": 0.0, "r²SCAN": 0.03}, {"member": "(-2/-3)", "note": "It lies on site 2 of O's 4 kinds (2 Hf and 1 Zr at a mean 2.11 Å in the crystal) and site 3 of O's 4 kinds (2 Hf and 2 Zr at a mean 2.19 Å in the crystal). -3 is never the stable charge. Its own record has further notes. DD-r²SCAN's rests on an extended curve.", "HSE06": 0.09, "DD-r²SCAN": 0.01, "HISS": 0.05}]}]}